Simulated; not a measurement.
{"formula": "Ca2Au3Si", "space_group": "Pmm2", "property": "optical response and colour of a metal", "method": {"name": "r²SCAN", "program": "dft", "known_error": "In our tests on 21 metals, its reflectance near 633 nm missed the measured one by 4 percentage points in the median, but by 19 to 28 in copper, TiN and AuAl₂, and in an earlier test by 38 in VN."}, "notes": ["The spectrum is that of independent particles, without local fields or spin–orbit coupling. The free electrons' damping isn't calculated, but taken as 0.1 eV. The transitions between bands are smeared by 0.1 eV, and their lifetimes, which would smooth peaks and dips, are left out.", "A reflectance is a flat surface's at normal incidence, and the colour is that of its mirror reflection in daylight. They and ε are means over polarisations. The film is free-standing and has that mean ε, and the sunlight is AM1.5G. The sphere is far smaller than the wavelength, and a value for a range is a mean over photon energy.", "r²SCAN puts the filled d bands of Au too high, so any transitions from them begin too low, in a true metal by some tenths of an eV.", "The lowest plasmon is taken as the first energy at which ε₁ rises through zero with an ε₂ under 2, or under 5 if that zero is sharp. The strongest peak of energy loss can lie far higher. Over 8 eV ε₁ often grazes zero, so the plasmon can be many eV wide, and another zero could have counted. Its energy hasn't been tested against measurement.", "The remaining notes are on the crystal's structure and ground state.", "The crystal lies 33 meV per atom above another structure of this formula, one built by analogy with a form of Ca₂Au₃Zn, in space group Cm."], "structure": {"cell": {"a": 3.692, "b": 4.506, "c": 7.844}, "sites": [["Ca", "1a", 0, 0, 0], ["Ca", "1b", 0, 0.5, 0.4811], ["Au", "1c", 0.5, 0, 0.3309], ["Au", "1c", 0.5, 0, 0.6859], ["Au", "1d", 0.5, 0.5, 0.1255], ["Si", "1d", 0.5, 0.5, 0.8105]], "relaxed_in": "r²SCAN", "starting_structure": "a calculated one from the Alexandria database"}, "values": {"unscreened_plasma_energy_of_free_electrons_eV": 5.06, "least_unscreened_plasma_energy_over_polarisations_eV": 4.76, "polarisation_of_plasmon_and_onset": "along a", "lowest_plasmon_eV": 11.01, "interband_onset_eV": null, "reflectance_percent": {"450 nm": 48, "550 nm": 47, "633 nm": 52, "650 nm": 53}, "permittivity_at_633_nm": {"ε1": -2.8, "ε2": 10}, "interband_ε2": {"0.5 eV": 17, "0.75 eV": 14, "1 eV": 22, "1.25 eV": 28, "1.5 eV": 20, "2 eV": 10, "3 eV": 7.2, "5 eV": 5.4}, "plasmonic_quality_−ε1/ε2_at_633_nm": 0.28, "colour_CIELAB": {"L*": 75, "a*": 3, "b*": 0, "C*": 3}, "sunlight_absorbed_by_an_opaque_piece_percent": 38, "daylight_through_a_10_nm_film_percent": 35, "width_of_hyperbolic_range_eV": 0.0, "absorption_of_a_small_sphere_in_water_um2_per_um3": {"400 to 700 nm": 23, "700 to 1350 nm": 9.1}, "mean_interband_ε2_from_800_to_2500_nm": 20}, "ground_state": {"method": "r²SCAN", "program": "dft", "energy_above_hull_meV_per_atom": 33, "magnetic_order": "none"}, "notes_on_the_results": {"notes": ["The free electrons' plasma energy is 5.06 eV (5.4 along a, 4.8 along b and 5.0 along c). The plasmon is given for light polarised along a, where the crystal conducts best. That polarisation's ε₁ first rises through zero at 2.12 eV, but with an ε₂ of 2.9 that is too damped to count as a plasmon. With such a loss a zero counts only if its width is under a fifth of its energy, and this one's width is 0.66 eV. The lowest zero that is sharp, or has little loss, is the plasmon at 11.01 eV.", "Up to 8 eV, the mean ε₂ of the transitions between bands has local peaks of 28 at 1.2 eV and 6.0 at 4.6 eV. For light polarised along a, the ε₂ of the transitions between bands is already over 1 at 0.3 eV, the lowest energy that is looked at, so no onset is given. A clear window, in which it stays under 1 just above the plasmon, is looked for only where the plasmon lies under 5 eV.", "At 633 nm, by axis, ε is −1.3 + 3.2i along a, 7.6 + 15i along b and −15 + 11i along c. Depending on the polarisation, it reflects 36% along a, 44% along b and 75% along c, a contrast of 38 points by the unrounded values.", "Between 0.5 and 5 eV, a small sphere of it in water absorbs with its most prominent peak at 1.72 eV, where its cross-section for each volume is 28 μm² per μm³ and ε is −3.6 + 2.8i for the polarisation that absorbs most. By 5 eV that cross-section has risen further, to 65. The sphere's plasmon needs ε₁ near −3.5 and a small ε₂.", "From 1.78 eV to 3.60 eV, ε₁ is negative for one polarisation and positive for another, and that is the widest of several such stretches. But to count as hyperbolic it has to be larger in size than ε₂ in both, and no such range is 0.05 eV wide. Within that stretch it comes nearest at 2.62 eV, where ε is 3.7 + 3.7i along a, −7.5 + 18i along b and −6.9 + 7.0i along c."]}, "run_times": {"this_property": ["r²SCAN single point with independent-particle optics (6 atoms, 448 k-points, 224-point k-mesh for the optics, 90 bands, k·p interpolation between the k-points): 70 s on 4 vCPUs (AMD EPYC)."]}}